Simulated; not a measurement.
{"formula": "TlPd2Se3", "space_group": "P-3m1", "property": "vacancy", "of": {"defect": "Tl vacancy", "charge": 0}, "method": {"name": "r²SCAN supercell, relaxed in a fixed cell", "program": "dft", "known_error": "In 25 pure metals the vacancy's energy was 0.3 eV from the measured one on average and up to 1.1 eV off, and five vacancies other than O's in compounds with a gap were 0.2 to 1.1 eV too low; no alloy or metallic compound was checked, and of magnetic compounds only two oxides, whose O vacancies were 0.3 and 0.9 eV too high."}, "notes": ["It is in a supercell of 72 atoms that repeats every 11.9 Å.", "In the compound the chemical potential of Tl is at most its element's, and wherever it is lower, the vacancy costs less by as much.", "This functional tends to spread holes that may really be localised, with a distortion and a deep level, and no starting structure was made to localise a single one.", "Only the neutral defect was calculated, though in a crystal with a gap a charged one may cost less.", "The values leave out spin–orbit coupling."], "caution": "Some of these results are doubtful; see the notes after them.", "values": {"formation_energy_with_its_atom_put_in_its_element_eV": 1.2, "the_same_with_no_atom_moved_eV": 1.24, "element_as": "hcp Tl (space group P6_3/mmc)", "change_of_net_moment_muB": null}, "structure": {"cell": {"a": 7.414, "c": 5.957}, "sites": [["Tl", "2d", "1/3", "2/3", 0.3551], ["Pd", "1a", 0, 0, 0], ["Pd", "3e", 0.5, 0, 0], ["Se", "6i", 0.1694, 0.8306, 0.7853]], "relaxed_in": "r²SCAN", "starting_structure": "a calculated one from the Materials Project"}, "ground_state": {"method": "r²SCAN", "program": "dft", "energy_above_hull_meV_per_atom": 0, "magnetic_order": "none"}, "notes_on_the_results": {"notes": ["Relaxing moves the nearest atoms: 3 Pd by 0.01 Å outwards; 3 Se by under 0.01 Å.", "It has no moment in this cell, where both spins share an odd number of electrons equally, though a lone vacancy would have at least one unpaired. The crystal's gap in r²SCAN is 0.22 eV, and the vacancy leaves 1.0 holes in the valence band or near it. Electrons or holes crowd the band of so small a cell, and an estimate of that, 0.15 eV, has been taken off the energy. Even so, the vacancy's energy can lie 0.5 eV from a lone one's.", "A learned potential (PET-OMat) gave DFT its first guess, and found no other low minimum by pushing the atoms around this vacancy.", "The remaining notes are on the crystal's structure and ground state.", "Without spin–orbit coupling, a narrow gap in r²SCAN of a compound of Sb, Te, Hg or Tl can be too wide as well as too narrow."]}, "run_times": {"this_property": ["The learned potential PET-OMat, relaxations of a supercell with a vacancy (71 atoms, 1 defect position): 30 s on 16 vCPUs (Intel Xeon).", "r²SCAN relaxation in a fixed cell, 2 runs (2×2×2 k-mesh): 26 s (72 atoms, 3 steps) and 44 s (71 atoms, 4 steps) on 16 vCPUs.", "r²SCAN single point, 4 runs (71 atoms): from 25 s (2×2×2 k-mesh) to 94 s (36 k-points) on 16 vCPUs (AMD EPYC), summing to 3.4 min.", "r²SCAN single point, 2 runs (12 atoms): 11 s (48 k-points) and 21 s (216 k-points) on 4 vCPUs (AMD EPYC).", "Together these used 83 vCPU-minutes.", "Its runs, timed or not, include those on the perfect crystal, but not any shared ones behind its element's energy."]}}